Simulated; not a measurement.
{"formula": "C", "space_group": "Fd-3m", "property": "the optical frequencies, with the atoms that move in each", "method": {"name": "lattice dynamics at Γ, starting from the crystal as relaxed in HSEsol", "program": "our DFT code", "run_in": "HSEsol", "as_run": ["Our DFT code calculated the vibrations at Γ by perturbation theory in HSEsol, for the relaxed crystal."], "in_general": "The harmonic frequencies at the zone centre of the primitive cell are calculated in the ground state's own method and magnetic order, for a metal or an insulator. They leave out the longitudinal shift, anharmonicity and the rest of the zone, so they can't show that a crystal is stable. Against 15 or more crystals' measurements, r²SCAN's and HSE06's highest frequency was typically 2 or 3% off, more if soft. Our DFT code gives the force constants, or VASP the forces on displaced atoms, from which our own scripts take them. The scripts impose the crystal's symmetry and the acoustic sum rule, and find the modes."}, "notes": ["Our DFT code calculated the vibrations at Γ by perturbation theory in HSEsol, for the relaxed crystal."], "structure": {"origin_choice": 2, "cell": {"a": 3.535}, "sites": [["C", "8a", 0.125, 0.125, 0.125]], "relaxed_in": "HSEsol", "starting_structure": "a measured one from the Crystallography Open Database"}, "values": {"lowest_optical_vibration_at_Γ_in_cm⁻¹": 1382, "highest_vibration_at_Γ_without_the_longitudinal_shift_in_cm⁻¹": 1382}, "notes_on_the_results": {"notes": ["Optical vibrations at Γ in cm⁻¹: 1382 (×3).", "The root mean square of all the frequencies at Γ, with the three acoustic ones as zero, is 977 cm⁻¹."]}, "run_times": {"this_calculation": ["Our DFT code, HSEsol DFPT Γ-point phonons with their ground state (2 atoms, 9×9×9 k-mesh): 39 s on 16 vCPUs (Intel Xeon)."]}}